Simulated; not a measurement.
{"formula": "Ba2SrCaSe4", "space_group": "P2/m", "property": "phonon spectrum", "method": {"name": "harmonic phonons by finite displacements in r²SCAN+rVV10", "program": "The DFT code for the forces and phonopy 4.13 for the interpolation, with our own scripts for the force constants and sums", "known_error": "In our tests of r²SCAN on insulators without moments, the highest optical frequency at Γ, without any longitudinal shift, was typically 1.3% from the measured one (91 crystals) and the entropy at 298 K 1.2% (62), with nine in ten within about 6 and 4%, but one soft polar mode was 30% too low."}, "notes": ["The force constants are from frozen waves at 8 distinct wavevectors, on a superlattice that is at least 8 Å across.", "The LO–TO splitting is from Born charges and ε∞ found by perturbation theory with r²SCAN.", "The optical frequencies at Γ are without the shift of the longitudinal modes.", "On a superlattice under 10 Å across the displacements may be off by 5% or more, since it has few of the long waves on which they rest.", "The sums over the modes are given whether or not the crystal survives to each temperature, and leave out anharmonicity and thermal expansion.", "An instability between the calculated wavevectors could be missed, as could a weak one to a uniform strain.", "The Debye temperature is that of a Debye spectrum with the same mean frequency, and can lie far from the usual one, which rests on the sound waves.", "The dispersion's lines are in the reciprocal axes of the conventional cell, and run from Γ up to the wave that doubles the primitive cell. A point with * is interpolated, which is least sure for the lowest branches, and can make a real mode imaginary. At ζ = 0 the longitudinal modes have their shift for that direction. On a superlattice under 10 Å across, a low mode with * can be off by half or more, as one was in our test of HfVGe.", "Wavevectors q are in the reciprocal axes of the conventional cell.", "The remaining notes are on the crystal's structure and ground state.", "The gap in r²SCAN+rVV10 is typically 20 to 30% too narrow, by our tests."], "values": {"has_imaginary_modes": false, "highest_frequency_cm-1": 217, "optical_frequencies_at_gamma_cm-1": [60, 61, 87, 92, 92, 97, 103, 104, 109, 122, 123, 124, 130, 140, 142, 142, 142, 148, 153, 174, 188], "highest_longitudinal_frequency_at_gamma_cm-1": 217, "frequencies_at_zone_boundary_cm-1": {"q = (1/2, 0, 1/2)": [44, 44, 46, 47, 67, 72, 92, 94, 102, 104, 109, 115, 120, 123, 135, 138, 141, 141, 142, 146, 152, 156, 183, 185], "q = (0, 0, 1/2)": [52, 53, 66, 66, 66, 76, 80, 89, 94, 94, 110, 110, 114, 118, 128, 135, 139, 142, 143, 145, 146, 172, 178, 216], "q = (1/2, 0, 0)": [52, 55, 59, 60, 77, 78, 82, 84, 93, 102, 107, 109, 110, 114, 129, 136, 140, 141, 142, 143, 149, 173, 186, 210], "q = (1/2, 1/2, 1/2)": [58, 59, 62, 62, 86, 88, 95, 99, 102, 104, 109, 115, 122, 123, 130, 131, 141, 145, 146, 148, 148, 152, 174, 180], "q = (1/2, 1/2, 0)": [62, 67, 75, 79, 85, 92, 94, 95, 103, 111, 112, 119, 119, 126, 132, 133, 141, 142, 143, 145, 147, 150, 169, 175], "q = (0, 1/2, 1/2)": [63, 69, 76, 78, 82, 84, 95, 105, 106, 108, 114, 117, 120, 121, 133, 136, 136, 143, 143, 146, 150, 156, 164, 173], "q = (0, 1/2, 0)": [66, 69, 73, 78, 82, 87, 96, 106, 111, 113, 114, 115, 121, 125, 126, 133, 139, 146, 146, 146, 149, 152, 156, 178]}, "dispersion_cm-1": {"(ζ, 0, 0)": {"ζ = 0": [0, 0, 0, 60, 61, 87, 92, 95, 97, 103, 104, 109, 122, 124, 126, 135, 140, 142, 142, 147, 153, 169, 182, 213], "ζ = 1/8*": [15, 16, 22, 61, 62, 86, 91, 94, 95, 103, 106, 109, 121, 123, 128, 134, 140, 140, 142, 147, 150, 173, 181, 213], "ζ = 1/4*": [30, 31, 44, 62, 68, 83, 86, 89, 96, 104, 108, 109, 118, 125, 126, 132, 140, 141, 141, 146, 147, 178, 180, 212], "ζ = 3/8*": [44, 45, 62, 64, 67, 80, 82, 85, 97, 103, 108, 110, 114, 115, 128, 135, 140, 141, 142, 144, 148, 175, 184, 211], "ζ = 1/2": [52, 55, 59, 60, 77, 78, 82, 84, 93, 102, 107, 109, 110, 114, 129, 136, 140, 141, 142, 143, 149, 173, 186, 210]}, "(0, ζ, 0)": {"ζ = 0": [0, 0, 0, 60, 61, 87, 92, 94, 99, 103, 104, 109, 122, 123, 124, 130, 141, 142, 142, 148, 153, 174, 188, 207], "ζ = 1/8*": [20, 28, 39, 63, 70, 85, 91, 93, 100, 104, 108, 110, 119, 124, 126, 132, 139, 141, 143, 148, 151, 171, 183, 205], "ζ = 1/4*": [39, 53, 70, 71, 83, 84, 90, 93, 102, 109, 113, 116, 117, 121, 131, 132, 133, 142, 145, 148, 148, 163, 170, 198], "ζ = 3/8*": [55, 69, 74, 81, 83, 85, 90, 103, 108, 112, 115, 116, 118, 127, 129, 132, 133, 145, 145, 148, 149, 152, 159, 187], "ζ = 1/2": [66, 69, 73, 78, 82, 87, 96, 106, 111, 113, 114, 115, 121, 125, 126, 133, 139, 146, 146, 146, 149, 152, 156, 178]}, "(0, 0, ζ)": {"ζ = 0": [0, 0, 0, 60, 61, 87, 92, 92, 97, 103, 104, 112, 122, 124, 129, 140, 140, 142, 142, 147, 153, 161, 178, 217], "ζ = 1/8*": [15, 16, 22, 61, 62, 86, 89, 91, 96, 104, 105, 112, 123, 123, 130, 135, 140, 142, 142, 147, 150, 166, 177, 217], "ζ = 1/4*": [30, 31, 44, 62, 69, 82, 82, 90, 93, 106, 108, 113, 121, 124, 125, 133, 140, 142, 142, 145, 147, 172, 176, 217], "ζ = 3/8*": [44, 44, 64, 65, 72, 74, 76, 90, 92, 105, 109, 110, 117, 119, 127, 134, 139, 142, 142, 145, 146, 173, 177, 216], "ζ = 1/2": [52, 53, 66, 66, 66, 76, 80, 89, 94, 94, 110, 110, 114, 118, 128, 135, 139, 142, 143, 145, 146, 172, 178, 216]}}, "density_of_states": {"bin_width_cm-1": 20, "percent_of_modes": [0, 1, 5, 14, 13, 19, 18, 18, 7, 3, 1]}, "mean_frequency_cm-1": 115, "mean_frequency_by_element_cm-1": {"Ba": 91, "Sr": 118, "Ca": 152, "Se": 117}, "debye_temperature_of_the_mean_frequency_K": 221, "widest_gap_cm-1": 0, "zero_point_energy_meV_per_atom": 21.4, "vibrational_free_energy_meV_per_atom": {"50 K": 21, "100 K": 15, "200 K": -11, "298 K": -49, "600 K": -209, "1000 K": -480}, "vibrational_entropy_J_per_K_mol_atoms": {"50 K": 5.7, "100 K": 16.7, "200 K": 31.9, "298 K": 41.5, "600 K": 58.6, "1000 K": 71.3}, "isochoric_heat_capacity_J_per_K_mol_atoms": {"50 K": 11.3, "100 K": 19.7, "200 K": 23.4, "298 K": 24.2, "600 K": 24.8, "1000 K": 24.9}, "isochoric_specific_heat_at_298_K_J_per_g_K": 0.27, "mean_on_site_force_constant_N_per_m": {"Ba": 76, "Sr": 78, "Ca": 57, "Se": 69}, "rms_displacement_along_one_axis_at_298_K_Å": {"Ba": 0.099, "Sr": 0.097, "Ca": 0.107, "Se": 0.1}, "rms_displacement_along_one_axis_at_0_K_Å": {"Ba": 0.039, "Sr": 0.043, "Ca": 0.055, "Se": 0.045}, "rms_displacement_by_axis_at_298_K_Å": {"Ba": {"a": 0.099, "b": 0.097, "c": 0.101}, "Sr": {"a": 0.1, "b": 0.096, "c": 0.096}, "Ca": {"a": 0.108, "b": 0.109, "c": 0.104}, "Se": {"a": 0.101, "b": 0.1, "c": 0.101}}}, "structure": {"cell": {"a": 7.763, "b": 4.484, "c": 7.786, "beta": 109.41}, "sites": [["Ba", "1a", 0, 0, 0], ["Ba", "1e", 0.5, 0.5, 0], ["Sr", "1f", 0, 0.5, 0.5], ["Ca", "1g", 0.5, 0, 0.5], ["Se", "2m", 0.2496, 0, 0.7316], ["Se", "2n", 0.2628, 0.5, 0.2718]], "relaxed_in": "r²SCAN+rVV10", "starting_structure": "a calculated one from the Alexandria database"}, "ground_state": {"method": "r²SCAN+rVV10", "program": "dft", "energy_above_hull_meV_per_atom": 31, "magnetic_order": "none"}, "notes_on_the_results": {"notes": ["The zone's boundary is listed only where a wave doubles the cell. The softest mode there has 40% of its kinetic energy on Ba, 38% on Se and 22% on Sr.", "The spectrum has no gap wider than 6 cm⁻¹."]}, "run_times": {"this_property": ["r²SCAN+rVV10 single point, 25 runs (8 atoms, 96 k-points): 34 to 52 s each on 4 vCPUs (Intel Xeon), summing to 19 min.", "r²SCAN+rVV10 single point, 53 runs (16 atoms, 48 k-points): 17 to 59 s each on 16 vCPUs (Intel Xeon), summing to 24 min.", "r²SCAN DFPT permittivity and Born charges with their ground state (8 atoms, 54 k-points, further k-points of its own for the field's response): 34 s on 16 vCPUs (Intel Xeon).", "phonopy, phonon spectrum and thermal properties from given force constants (8 atoms): 3 s on 4 vCPUs (Intel Xeon).", "phonopy, phonon density of states from given force constants (8 atoms): 1 s on 4 vCPUs (Intel Xeon).", "phonopy, phonon dispersion from given force constants (8 atoms): 1 s on 4 vCPUs (Intel Xeon).", "Together these used 7.7 vCPU-hours."]}}